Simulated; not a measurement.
{"formula": "Cs2IrCl6", "space_group": "Fm-3m", "property": "surface energy and band edges", "of": {"face": "(3 3 1)", "termination": "2 Cl, with CsCl at 1.04 Å beneath it as cut"}, "method": {"name": "r²SCAN+rVV10 on a slab, with HSE06 for the band edges that are marked so", "program": "dft", "known_error": "Magnets with a gap are untested, and on ten faces of other crystals ionisation energies were on average 0.8 eV too low in r²SCAN and 0.4 eV off in HSE06, and up to 1.7 and 1.1 too low."}, "notes": ["The slab was started in the crystal's magnetic order, and no other was tried at the face.", "The moments are sizes, for each element's outermost atoms, however deep those lie. Each is within a sphere whose radius is about 0.4 of its atom's shortest bond, so a change in that bond at the face changes the value by that alone.", "The cut isn't flat, but goes round some atoms.", "The cut breaks 16.1 Cs–Cl (3.57 to 3.59 Å) bonds per nm², for the two new faces together.", "The slab's atoms weren't shaken in DFT, so any distortion that orders the orbitals at the face may have been missed. In our tests with a U on six faces whose ions have a choice of orbitals, shaking lowered two surface energies, by 12 and 23%.", "The slab is bare and stoichiometric. A learned potential (PET-OMat) chose its cut and starting positions, from which r²SCAN+rVV10 relaxed it, with its middle held. A reconstruction may have been missed.", "The values leave out spin–orbit coupling.", "The remaining notes are on the crystal's structure and ground state.", "Without a U, the gap in r²SCAN+rVV10 of a compound with moments on an open d shell can be several times too narrow.", "The magnetic orders were compared without spin–orbit coupling, which is strong on Ir, and can change which is lowest.", "r²SCAN+rVV10 can choose the wrong magnetic order, or give one to a crystal that really has none."], "caution": "The crystal's structure or ground state is in some doubt; see the notes after the results.", "structure": {"cell": {"a": 10.111}, "sites": [["Cs", "8c", 0.25, 0.25, 0.25], ["Ir", "4a", 0, 0, 0], ["Cl", "24e", 0.231, 0, 0]], "relaxed_in": "r²SCAN+rVV10", "starting_structure": "a calculated one from the Materials Project", "slab": {"atoms": 72, "thickness_A": 18.5, "surface_cell": {"a": 7.16, "b": 16.0, "gamma": 77.1}}}, "values": {"surface_energy_J_per_m2": 0.22, "ionisation_energy_eV": 6.17, "electron_affinity_eV": 6.05, "ionisation_energy_hse06_eV": 7.11, "electron_affinity_hse06_eV": 5.82, "gap_at_face_eV": 0.12, "tensile_surface_stress_averaged_over_directions_N_per_m": 0.1, "outer_atoms_move_out_from_slab_middle_A": {"Cl": -0.03}, "moment_within_spheres_of_topmost_atoms_μB": {"Ir": 0.58}, "their_moment_within_spheres_in_the_crystal_μB": {"Ir": 0.56}}, "ground_state": {"method": "r²SCAN+rVV10", "program": "dft", "energy_above_hull_meV_per_atom": 0, "magnetic_order": "ferromagnetic", "kind_of_order_is_decided_in_this_method": false}, "notes_on_the_results": {"notes": ["The remaining notes are on the crystal's structure and ground state.", "A distortion to a lower symmetry strains the crystal by up to 0.3%, which is averaged out in the structure that is given.", "Spin–orbit coupling takes the ground state's largest spin moment from 0.56 to 0.29 μB."]}, "run_times": {"this_property": ["The learned potential PET-OMat, first guess at the structure, which DFT may not use (9 atoms): 12 s on 4 vCPUs (AMD EPYC).", "The learned potential PET-OMat, screening and relaxations of candidate slabs, 3 runs (at most 96 atoms): from 39 s (1 face) to 2.8 min (8 faces) on 16 vCPUs (Intel Xeon), summing to 4.5 min.", "r²SCAN+rVV10 relaxation in a fixed cell, 6 runs (spin-polarised, cell with vacuum): from 14 s (18 atoms, 16 k-points, 5 steps) to 9.4 min (72 atoms, 8 k-points, 6 steps) on 16 vCPUs, summing to 17 min.", "r²SCAN+rVV10 single point, 8 runs (spin-polarised, cell with vacuum): from 14 s (18 atoms, 16 k-points) to 2.5 min (72 atoms, 8 k-points) on 16 vCPUs, summing to 9.9 min.", "r²SCAN+rVV10 single point, 4 runs (spin-polarised): from 41 s (9 atoms, 96 k-points) to 57 s (9 atoms, 120 k-points) on 4 vCPUs (Intel Xeon), summing to 3.2 min.", "r²SCAN+rVV10 single point with band energies, 3 runs (spin-polarised, cell with vacuum): from 38 s (27 atoms, 16 k-points, bands at 7 k-points) to 6.5 min (72 atoms, 8 k-points, bands at 17 k-points) on 16 vCPUs, summing to 8.5 min.", "r²SCAN+rVV10 single point with band energies, 2 runs (9 atoms, bands at 1 k-point, spin-polarised): 12 s (3×3×3 k-mesh) and 16 s (4×4×4 k-mesh) on 4 vCPUs (Intel Xeon).", "HSE06 single point with band energies (9 atoms, 3×3×3 k-mesh, bands at 2 k-points, spin-polarised): 22 s on 16 vCPUs (Intel Xeon).", "HSE06 single point, 3 runs (spin-polarised, cell with vacuum): from 2.7 min (18 atoms, 9 k-points) to 13 min (45 atoms, 3 k-points) on 16 vCPUs (Intel Xeon), summing to 22 min.", "Together these used 17 vCPU-hours.", "These runs were for 3 cuts of its faces together."]}}